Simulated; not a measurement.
{"formula": "Sc4Rh7Ge6", "space_group": "Im-3m", "property": "phonon-limited electrical resistivity", "method": {"name": "Harmonic phonons and their coupling to the electrons by linear response in r²SCAN, without spin–orbit coupling, and then the Boltzmann equation, whose result our own script scales to the converged plasma energy", "program": "dft", "known_error": "In our tests it gave 0.35 to 1.6 times the measured resistivities of 37 compounds, and typically 0.85 times."}, "notes": ["The mesh of phonons stands for a supercell 14 Å wide. The electrons' smearing of 0.4 eV, with which the phonons were calculated, can hide a weak charge-density wave. For the sums over the Fermi surface, the phonons and their coupling were interpolated onto a much denser mesh.", "The wire is a square one along an edge of the cubic cell, whose walls scatter every electron diffusely. Wires in other directions may differ: in our two tests on cubic metals, they gave up to 7% more in NiAl, and about twice as much in ReO₃.", "The mean free path isn't scaled to the converged plasma energy, and its convergence with the mesh for the Fermi surface wasn't checked. With an eighth of the points on the mesh for the Fermi surface, the resistivity comes out within 1%, and the wire's differs by under 1%. The full mesh's density of states is within 3% of the converged one. The phonons' own mesh wasn't refined.", "In our tests on 20 superconductors, λ in r²SCAN was typically 1.5 times the value inferred from experiment."], "caution": "Some of these results are doubtful; see the notes after them.", "structure": {"cell": {"a": 8.122}, "sites": [["Sc", "8c", 0.25, 0.25, 0.25], ["Rh", "2a", 0, 0, 0], ["Rh", "12d", 0.25, 0, 0.5], ["Ge", "12e", 0.3152, 0, 0]], "relaxed_in": "r²SCAN", "starting_structure": "a calculated one from the Materials Project"}, "values": {"resistivity_300K_microohm_cm": 42, "resistivity_rise_300K_percent_per_K": 0.37, "resistivity_77K_microohm_cm": 5.8, "resistivity_of_8nm_wire_along_best_of_three_axes_300K_microohm_cm": 64, "current_weighted_mean_free_path_300K_nm": 5.5, "drude_lifetime_300K_fs": 14, "electronic_thermal_conductivity_by_wiedemann_franz_300K_W_per_m_K": 17, "plasma_energy_eV": 2.9, "root_mean_square_fermi_speed_1e6_m_per_s": 0.32, "states_of_both_spins_at_fermi_level_per_eV_per_atom": 0.48, "electron_phonon_coupling_lambda": 0.31, "transport_electron_phonon_coupling": 0.33, "phonon_energy_below_which_half_of_the_transport_coupling_lies_meV": 19, "phonon_energy_below_which_half_of_the_resistivity_at_77K_lies_meV": 17}, "ground_state": {"method": "r²SCAN", "program": "dft", "energy_above_hull_meV_per_atom": 0, "magnetic_order": "none"}, "notes_on_the_results": {"notes": ["The density of states is averaged over much less than 0.1 eV, and a mean over that range differs from it.", "In μΩ cm, the resistivity is 1207 times the transport coupling, λ_tr, over the square of the plasma energy in eV, times 0.95 for how fully 300 K excites the phonons, and times 0.93 for the rest: the current favours the states that scatter least, and the bands change within kT of the Fermi level. The rise with temperature and the value at 77 K are by Ziman's formula, which at 77 K lay 10 to 80% above the full Boltzmann equation in our tests."]}, "run_times": {"this_property": ["r²SCAN single point, 2 runs (17 atoms): 16 s (7×7×7 k-mesh) and 23 s (32 k-points) on 4 vCPUs (Intel Xeon).", "r²SCAN relaxation (17 atoms, 6×6×6 k-mesh, 3 steps): 10 s on 16 vCPUs (Intel Xeon).", "r²SCAN DFPT electron–phonon coupling with its ground state, Boltzmann resistivity and Eliashberg equations (17 atoms, 4×4×4 k-mesh, 2×2×2 q-mesh, 12×12×12 fine k- and q-mesh): 19 min on 60 vCPUs (Intel Xeon).", "Together these used 19 vCPU-hours."]}}